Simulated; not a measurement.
{"formula": "Ta4Al5", "space_group": "I4/mmm", "property": "Bader charges", "method": {"name": "r²SCAN, with Bader's analysis of the density", "program": "our DFT code", "known_error": "In our tests on over 100 crystals, our DFT code's and VASP's mean charges of an element differed by 0.01 e in the median, and by about 0.3 e at most, in perchlorates, where our DFT code's match a calculation with all the electrons."}, "notes": ["Sites are numbered by element in the order of the structure's list, and are given only where an element's atoms differ by 0.05 e or more.", "A Bader charge is not an oxidation state: in a salt it's usually smaller, and in an alloy it also counts how the atoms share the space.", "Our own script averages the atoms' charges, and gives any maximum of the density on a bond between two like atoms of a non-metal or metalloid to those atoms.", "Electrons between the atoms, as in an electride, count as an atom's unless the density has a maximum there.", "The values leave out spin–orbit coupling."], "values": {"mean_charges_e": {"Ta": -0.32, "Al": 0.26}, "charges_of_unlike_sites_e": {"Al1": 0.0, "Al2": 0.32}, "mean_basin_volumes_Å3": {"Ta": 20.1, "Al": 13.3}}, "structure": {"cell": {"a": 8.819, "c": 3.778}, "sites": [["Ta", "8i", 0.3196, 0, 0], ["Al", "2a", 0, 0, 0], ["Al", "8h", 0.3295, 0.3295, 0]], "relaxed_in": "r²SCAN", "starting_structure": "a calculated one from the Alexandria database"}, "ground_state": {"method": "r²SCAN", "program": "our DFT code", "energy_above_hull_meV_per_atom": 56, "magnetic_order": "none"}, "run_times": {"this_property": ["Our DFT code, r²SCAN single point with Bader charges (9 atoms, 648 k-points): 1.7 min on 4 vCPUs (AMD EPYC)."]}}